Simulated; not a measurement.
{"material": "amorphous Ge₀.₆Al₀.₄O₁.₈ on Si", "family": "amorphous insulators on silicon, germanium and other cubic channels", "design": {"channel": "Si", "host": "Ge", "guest": "Al", "share": 0.4, "nitrogen": 0}, "what": "one periodic stack of amorphous Ge₀.₆Al₀.₄O₁.₈ and Si(001), with two interfaces", "formula": "Al18Ge27O97Si88", "method": "A stack is periodic, with two abrupt interfaces on Si(001), and has no native oxide, interlayer, hydrogen or fixed charge. The insulator has just enough extra anions to take the electrons of the faces' cut bonds. The insulator was melted and quenched between the faces by the learned potential PET-MAD, with every mass set to 25 u, under restraints that keep the channel whole, its back bonds free of anions, the anions apart and the film unpolarised. Then r²SCAN relaxed it for up to about eight steps at one k-point, with the channel's inner planes held, and lined up the two sides by the potentials at their atoms. The insulator's edges are medians over 6 cells of the glass alone, which PET-MAD quenched and r²SCAN relaxed. They are from PBE0 with 1/ε∞ of exact exchange, in one snapshot of PET-MAD's zero-point and 300 K vibrations. The channel's edges are HSE06's at r²SCAN's lattice, with the valence edge raised as spin–orbit coupling raises r²SCAN's. The code is our DFT code, but for the channel's lattice and spin–orbit shift and the glass's ε∞, which are VASP's.", "check_against_measurements": {"summary": "This method failed its check, against internal photoemission from one group on 12 channels and photoemission from seven groups on silicon. Between channels, a change in the insulator's conduction edge over the channel's valence edge was 0.68 eV off (root mean square), where 0.5 was allowed and predicting no change gives 0.70. A change of insulator was 0.69 eV off for electrons, against 0.64, and 0.87 for holes, against 0.92. Without silica, both were about twice as far off as predicting no change. Against internal photoemission, the conduction edges of insulators other than silica lay 0.5 eV too low on silicon, on average, and 0.5 eV too high on germanium. Barriers for holes were 0.7 eV too high on average, and Al₂O₃'s and HfO₂'s on silicon 0.9 to 2.3 eV too high. Nine of the alloy channels weren't compared, SiGe among them. The channel's gap, which the barrier for electrons subtracts, is unchecked, as are the density, the permittivity and the bonds.", "properties": {}}, "caveats": ["The potential feels no long-range field, and it sets where the ions near the interface end up, and so the interface's dipole. Melting eight pairs again in r²SCAN moved their mean barriers by up to 0.7 eV, and the standard errors leave that out.", "A stack has a gap if r²SCAN gives it over 0.3 eV at its one k-point. The others are averaged in, and the mean is unsound if they are the majority.", "By our own rule, a cell is partly crystallised if its cations' strongest Bragg peak is over half a perfect crystal's. Glassy ones have 0.15 to 0.4 of it, and some lie between.", "The hybrid's gaps of these glasses can miss those of real films by about 2 eV either way. Silica's is 9.9 eV against a measured 8.9 (Afanas'ev and Stesmans, 2000)."], "this_stack": {"electron_barrier_ev": null, "hole_barrier_ev": null, "r2scan_gap_at_one_k_point_ev": 0.039}, "mean_of_all_stacks": {"electron_barrier_ev": null, "hole_barrier_ev": null, "percent_with_a_gap": 10.0}, "partly_crystallised": false, "strongest_bragg_peak_of_the_cations": 0.219, "mean_atom_of_the_channel_faces": {"bonds_to_insulator_anions": 2.062, "bonds_to_insulator_cations": 0.0, "bonds_along_the_face": 0.0, "share_with_under_four_bonds": 0.0}, "largest_force_left_ev_angstrom": 0.065, "quench_ps": 14.4, "structure_from_learned_potential": {"lattice_angstrom": [[10.88, 0.0, 0.0], [0.0, 10.88, 0.0], [0.0, 0.0, 31.268]], "sites_fractional": [["Si", 0.9753, 0.9649, 0.4354], ["Si", 0.2705, 0.2795, 0.4342], ["Si", 0.978, 0.4921, 0.4376], ["Si", 0.2573, 0.7745, 0.439], ["Si", 0.4774, 0.9719, 0.4355], ["Si", 0.7716, 0.2811, 0.4395], ["Si", 0.4828, 0.4802, 0.4346], ["Si", 0.7537, 0.7684, 0.4349], ["Si", 0.1217, 0.3826, 0.3927], ["Si", 0.3749, 0.126, 0.3939], ["Si", 0.1213, 0.8714, 0.3903], ["Si", 0.3683, 0.6264, 0.3949], ["Si", 0.6259, 0.3733, 0.3918], ["Si", 0.8746, 0.1268, 0.3966], ["Si", 0.6187, 0.8743, 0.3895], ["Si", 0.8666, 0.625, 0.3922], ["Si", 1.0, 0.2486, 0.3502], ["Si", 0.2488, 0.0012, 0.3491], ["Si", 0.9966, 0.7455, 0.3481], ["Si", 0.2483, 0.503, 0.3487], ["Si", 0.5009, 0.2471, 0.3488], ["Si", 0.7498, 0.0041, 0.3496], ["Si", 0.4951, 0.7454, 0.3484], ["Si", 0.7473, 0.4992, 0.3479], ["Si", 0.125, 0.125, 0.3045], ["Si", 0.375, 0.375, 0.3045], ["Si", 0.125, 0.625, 0.3045], ["Si", 0.375, 0.875, 0.3045], ["Si", 0.625, 0.125, 0.3045], ["Si", 0.875, 0.375, 0.3045], ["Si", 0.625, 0.625, 0.3045], ["Si", 0.875, 0.875, 0.3045], ["Si", 0.0, 0.0, 0.261], ["Si", 0.25, 0.25, 0.261], ["Si", 0.0, 0.5, 0.261], ["Si", 0.25, 0.75, 0.261], ["Si", 0.5, 0.0, 0.261], ["Si", 0.75, 0.25, 0.261], ["Si", 0.5, 0.5, 0.261], ["Si", 0.75, 0.75, 0.261], ["Si", 0.125, 0.375, 0.2175], ["Si", 0.375, 0.125, 0.2175], ["Si", 0.125, 0.875, 0.2175], ["Si", 0.375, 0.625, 0.2175], ["Si", 0.625, 0.375, 0.2175], ["Si", 0.875, 0.125, 0.2175], ["Si", 0.625, 0.875, 0.2175], ["Si", 0.875, 0.625, 0.2175], ["Si", 0.0, 0.25, 0.174], ["Si", 0.25, 0.0, 0.174], ["Si", 0.0, 0.75, 0.174], ["Si", 0.25, 0.5, 0.174], ["Si", 0.5, 0.25, 0.174], ["Si", 0.75, 0.0, 0.174], ["Si", 0.5, 0.75, 0.174], ["Si", 0.75, 0.5, 0.174], ["Si", 0.125, 0.125, 0.1305], ["Si", 0.375, 0.375, 0.1305], ["Si", 0.125, 0.625, 0.1305], ["Si", 0.375, 0.875, 0.1305], ["Si", 0.625, 0.125, 0.1305], ["Si", 0.875, 0.375, 0.1305], ["Si", 0.625, 0.625, 0.1305], ["Si", 0.875, 0.875, 0.1305], ["Si", 0.0024, 0.003, 0.0861], ["Si", 0.2599, 0.2357, 0.0876], ["Si", 0.9979, 0.4983, 0.0849], ["Si", 0.2457, 0.7528, 0.0878], ["Si", 0.4976, 0.0036, 0.087], ["Si", 0.7541, 0.2521, 0.084], ["Si", 0.4987, 0.5005, 0.0901], ["Si", 0.7556, 0.7443, 0.0863], ["Si", 0.1342, 0.3633, 0.0495], ["Si", 0.3763, 0.114, 0.0372], ["Si", 0.1345, 0.8835, 0.0442], ["Si", 0.3695, 0.6196, 0.0483], ["Si", 0.6197, 0.3844, 0.0451], ["Si", 0.8872, 0.1307, 0.0386], ["Si", 0.624, 0.8753, 0.0478], ["Si", 0.8719, 0.6184, 0.0368], ["Si", 0.04, 0.2501, 0.9954], ["Si", 0.333, 0.9608, 0.9787], ["Si", 0.9857, 0.7801, 0.0024], ["Si", 0.2673, 0.4729, 0.0059], ["Si", 0.482, 0.2796, 0.9996], ["Si", 0.7659, 0.9779, 0.0045], ["Si", 0.4996, 0.7412, 0.0087], ["Si", 0.6973, 0.5313, 0.9942], ["Al", 0.6739, 0.3197, 0.9262], ["O", 0.2651, 0.9851, 0.6521], ["O", 0.013, 0.7509, 0.7634], ["O", 0.3963, 0.8228, 0.9822], ["O", 0.1942, 0.7509, 0.4853], ["Ge", 0.0734, 0.9183, 0.9267], ["O", 0.6308, 0.413, 0.549], ["O", 0.564, 0.1546, 0.551], ["O", 0.5823, 0.358, 0.8791], ["O", 0.6102, 0.5058, 0.6357], ["O", 0.1178, 0.3872, 0.8956], ["Al", 0.3315, 0.2165, 0.7707], ["Ge", 0.4623, 0.4455, 0.6369], ["O", 0.2147, 0.4372, 0.6412], ["O", 0.3045, 0.7239, 0.8719], ["O", 0.2142, 0.2923, 0.5655], ["O", 0.804, 0.882, 0.7103], ["O", 0.9968, 0.0102, 0.7968], ["Ge", 0.9951, 0.6276, 0.7998], ["O", 0.7724, 0.0091, 0.5232], ["Ge", 0.2491, 0.8661, 0.8543], ["O", 0.1251, 0.5386, 0.8086], ["O", 0.5544, 0.8592, 0.8931], ["O", 0.9671, 0.364, 0.9719], ["O", 0.597, 0.6447, 0.9857], ["O", 0.5473, 0.5322, 0.4763], ["O", 0.5897, 0.0646, 0.6884], ["Ge", 0.0581, 0.4617, 0.9398], ["O", 0.9808, 0.9896, 0.5697], ["O", 0.5579, 0.8981, 0.5664], ["Al", 0.9422, 0.8379, 0.5903], ["Ge", 0.6115, 0.0172, 0.5304], ["O", 0.7931, 0.8227, 0.6048], ["O", 0.3944, 0.4747, 0.5873], ["Ge", 0.8896, 0.1035, 0.5455], ["O", 0.8646, 0.8668, 1.0], ["O", 0.4406, 0.7229, 0.5195], ["O", 0.5661, 0.2493, 0.9593], ["O", 0.3631, 0.0896, 0.7288], ["O", 0.3732, 0.3799, 0.9868], ["O", 0.7996, 0.2269, 0.9129], ["Al", 0.4458, 0.7166, 0.6678], ["O", 0.9643, 0.0303, 0.9374], ["O", 0.209, 0.0408, 0.5376], ["O", 0.7755, 0.7342, 0.9095], ["Ge", 0.5932, 0.2285, 0.677], ["Al", 0.6715, 0.2663, 0.5375], ["O", 0.9, 0.5222, 0.7714], ["Al", 0.642, 0.7799, 0.6036], ["O", 0.6535, 0.6905, 0.7442], ["O", 0.0398, 0.7819, 0.9534], ["O", 0.0272, 0.5587, 0.4797], ["Ge", 0.8814, 0.3421, 0.774], ["O", 0.2894, 0.3668, 0.754], ["Al", 0.8471, 0.3082, 0.6198], ["O", 0.7171, 0.4602, 0.9499], ["O", 0.4677, 0.2459, 0.8048], ["Ge", 0.5966, 0.3254, 0.7792], ["O", 0.4654, 0.2873, 0.6486], ["O", 0.0349, 0.9829, 0.4815], ["Ge", 0.4768, 0.9996, 0.8975], ["O", 0.8476, 0.6251, 0.6873], ["Ge", 0.7426, 0.7363, 0.6991], ["O", 0.3644, 0.5119, 0.8235], ["Ge", 0.0761, 0.8984, 0.7714], ["O", 0.5924, 0.9452, 0.7613], ["O", 0.1657, 0.5594, 0.5572], ["Ge", 0.236, 0.4412, 0.5833], ["O", 0.8646, 0.8662, 0.4415], ["O", 0.0925, 0.1394, 0.8724], ["O", 0.8376, 0.4625, 0.6021], ["O", 0.3538, 0.9817, 0.8599], ["O", 0.0463, 0.822, 0.6326], ["Al", 0.1016, 0.3383, 0.67], ["O", 0.5588, 0.1163, 0.8753], ["Ge", 0.2001, 0.8449, 0.6332], ["Al", 0.9289, 0.5117, 0.713], ["O", 0.4532, 0.746, 0.7976], ["O", 0.7156, 0.2405, 0.4845], ["O", 0.9504, 0.6911, 0.8472], ["Ge", 0.2189, 0.0639, 0.6992], ["O", 0.0257, 0.7782, 0.5436], ["O", 0.2167, 0.1361, 0.7934], ["Ge", 0.7538, 0.0267, 0.7299], ["O", 0.1459, 0.2072, 0.9602], ["O", 0.6175, 0.755, 0.6631], ["Ge", 0.1771, 0.2372, 0.904], ["O", 0.2658, 0.7181, 0.6613], ["Al", 0.4838, 0.9827, 0.7203], ["O", 0.3785, 0.3772, 0.4469], ["Al", 0.4705, 0.2464, 0.8648], ["O", 0.9967, 0.2033, 0.5223], ["Ge", 0.6088, 0.7943, 0.7827], ["O", 0.6545, 0.6519, 0.5638], ["O", 0.9577, 0.5769, 0.9283], ["O", 0.745, 0.269, 0.7908], ["O", 0.2187, 0.9593, 0.9449], ["Ge", 0.258, 0.4975, 0.7821], ["O", 0.6002, 0.4738, 0.797], ["O", 0.4684, 0.7419, 0.6119], ["Al", 0.636, 0.4881, 0.8516], ["O", 0.8864, 0.3553, 0.7182], ["Al", 0.0983, 0.9248, 0.5287], ["O", 0.2586, 0.8393, 0.5784], ["O", 0.1646, 0.2096, 0.6961], ["O", 0.7162, 0.0133, 0.9568], ["O", 0.9953, 0.2907, 0.6346], ["Al", 0.2344, 0.5634, 0.6835], ["O", 0.1391, 0.9374, 0.7214], ["O", 0.3305, 0.2439, 0.8901], ["O", 0.182, 0.5293, 0.9676], ["O", 0.0008, 0.2814, 0.8008], ["O", 0.4168, 0.8297, 0.7144], ["O", 0.4349, 0.0335, 0.9496], ["Al", 0.0742, 0.1461, 0.8169], ["O", 0.4071, 0.5525, 0.6769], ["O", 0.0883, 0.492, 0.7006], ["O", 0.6923, 0.7343, 0.4798], ["Ge", 0.4217, 0.6456, 0.8464], ["O", 0.7309, 0.2532, 0.6537], ["O", 0.2094, 0.2314, 0.4773], ["O", 0.3636, 0.8789, 0.4451], ["Al", 0.5853, 0.6522, 0.5097], ["Al", 0.3313, 0.7666, 0.7583], ["O", 0.557, 0.6175, 0.8704], ["O", 0.8769, 0.3853, 0.4485], ["O", 0.1004, 0.8813, 0.8724], ["Ge", 0.8626, 0.6158, 0.8869], ["Ge", 0.707, 0.844, 0.8773], ["O", 0.557, 0.2972, 0.7266], ["Ge", 0.8178, 0.0723, 0.9174], ["O", 0.2735, 0.6216, 0.7425], ["O", 0.8023, 0.2192, 0.5718], ["Ge", 0.6934, 0.5066, 0.5873], ["O", 0.7919, 0.497, 0.8606], ["O", 0.5423, 0.9982, 0.4808], ["O", 0.7929, 0.9786, 0.8726], ["Ge", 0.4103, 0.8043, 0.5644], ["Al", 0.1007, 0.6509, 0.5175], ["O", 0.7103, 0.7884, 0.824], ["Ge", 0.1582, 0.188, 0.5277], ["O", 0.2276, 0.8462, 0.7951]]}, "structure_after_r2scan": {"lattice_angstrom": [[10.88, 0.0, 0.0], [0.0, 10.88, 0.0], [0.0, 0.0, 31.268]], "sites_fractional": [["Si", 0.9714, 0.9677, 0.434], ["Si", 0.273, 0.2786, 0.432], ["Si", 0.9789, 0.4911, 0.4354], ["Si", 0.2562, 0.7822, 0.4388], ["Si", 0.4772, 0.9735, 0.433], ["Si", 0.7733, 0.2828, 0.4379], ["Si", 0.4827, 0.4777, 0.4344], ["Si", 0.7536, 0.7688, 0.4327], ["Si", 0.1224, 0.3817, 0.3919], ["Si", 0.3768, 0.1273, 0.3922], ["Si", 0.12, 0.8751, 0.39], ["Si", 0.3671, 0.6278, 0.3967], ["Si", 0.6258, 0.3743, 0.3912], ["Si", 0.8737, 0.1291, 0.3957], ["Si", 0.6179, 0.8745, 0.3882], ["Si", 0.8671, 0.625, 0.3913], ["Si", 0.0004, 0.249, 0.3495], ["Si", 0.2498, 0.0015, 0.3485], ["Si", 0.9975, 0.7462, 0.3479], ["Si", 0.2492, 0.5042, 0.349], ["Si", 0.5025, 0.2482, 0.3479], ["Si", 0.75, 0.0043, 0.3491], ["Si", 0.4935, 0.7446, 0.3485], ["Si", 0.7477, 0.4993, 0.3475], ["Si", 0.125, 0.125, 0.3045], ["Si", 0.375, 0.375, 0.3045], ["Si", 0.125, 0.625, 0.3045], ["Si", 0.375, 0.875, 0.3045], ["Si", 0.625, 0.125, 0.3045], ["Si", 0.875, 0.375, 0.3045], ["Si", 0.625, 0.625, 0.3045], ["Si", 0.875, 0.875, 0.3045], ["Si", 0.0, 0.0, 0.261], ["Si", 0.25, 0.25, 0.261], ["Si", 0.0, 0.5, 0.261], ["Si", 0.25, 0.75, 0.261], ["Si", 0.5, 0.0, 0.261], ["Si", 0.75, 0.25, 0.261], ["Si", 0.5, 0.5, 0.261], ["Si", 0.75, 0.75, 0.261], ["Si", 0.125, 0.375, 0.2175], ["Si", 0.375, 0.125, 0.2175], ["Si", 0.125, 0.875, 0.2175], ["Si", 0.375, 0.625, 0.2175], ["Si", 0.625, 0.375, 0.2175], ["Si", 0.875, 0.125, 0.2175], ["Si", 0.625, 0.875, 0.2175], ["Si", 0.875, 0.625, 0.2175], ["Si", 0.0, 0.25, 0.174], ["Si", 0.25, 0.0, 0.174], ["Si", 0.0, 0.75, 0.174], ["Si", 0.25, 0.5, 0.174], ["Si", 0.5, 0.25, 0.174], ["Si", 0.75, 0.0, 0.174], ["Si", 0.5, 0.75, 0.174], ["Si", 0.75, 0.5, 0.174], ["Si", 0.125, 0.125, 0.1305], ["Si", 0.375, 0.375, 0.1305], ["Si", 0.125, 0.625, 0.1305], ["Si", 0.375, 0.875, 0.1305], ["Si", 0.625, 0.125, 0.1305], ["Si", 0.875, 0.375, 0.1305], ["Si", 0.625, 0.625, 0.1305], ["Si", 0.875, 0.875, 0.1305], ["Si", 0.9989, 0.0076, 0.0862], ["Si", 0.2603, 0.2345, 0.0868], ["Si", 0.9989, 0.4975, 0.0848], ["Si", 0.25, 0.7501, 0.0881], ["Si", 0.4996, 0.0021, 0.0869], ["Si", 0.7543, 0.2531, 0.0836], ["Si", 0.4993, 0.4999, 0.0896], ["Si", 0.7575, 0.7436, 0.086], ["Si", 0.1368, 0.3652, 0.0488], ["Si", 0.3816, 0.1131, 0.0361], ["Si", 0.1241, 0.8755, 0.048], ["Si", 0.3726, 0.6212, 0.047], ["Si", 0.6215, 0.3852, 0.0441], ["Si", 0.8878, 0.1346, 0.0366], ["Si", 0.6281, 0.8767, 0.0477], ["Si", 0.8734, 0.6169, 0.036], ["Si", 0.0432, 0.2557, 0.9938], ["Si", 0.3471, 0.9669, 0.9771], ["Si", 0.9842, 0.78, 0.0021], ["Si", 0.2697, 0.4747, 0.0055], ["Si", 0.4843, 0.2818, 0.9991], ["Si", 0.768, 0.9796, 0.0037], ["Si", 0.5054, 0.7435, 0.0086], ["Si", 0.7003, 0.5326, 0.994], ["Al", 0.6747, 0.3243, 0.9251], ["O", 0.2712, 0.9822, 0.6486], ["O", 0.0168, 0.7499, 0.7593], ["O", 0.4059, 0.8276, 0.9808], ["O", 0.188, 0.7707, 0.4871], ["Ge", 0.0801, 0.9208, 0.9279], ["O", 0.6316, 0.4022, 0.5504], ["O", 0.5705, 0.147, 0.5504], ["O", 0.5884, 0.3616, 0.8758], ["O", 0.6172, 0.5071, 0.6328], ["O", 0.1183, 0.3938, 0.8935], ["Al", 0.3386, 0.2189, 0.7653], ["Ge", 0.4693, 0.4468, 0.6316], ["O", 0.2202, 0.4346, 0.6359], ["O", 0.3146, 0.7221, 0.8674], ["O", 0.2252, 0.2837, 0.5621], ["O", 0.8111, 0.8831, 0.7036], ["O", 0.0072, 0.0087, 0.7944], ["Ge", 0.0015, 0.6242, 0.7952], ["O", 0.7775, 0.0014, 0.5207], ["Ge", 0.2525, 0.8632, 0.852], ["O", 0.1323, 0.5354, 0.8028], ["O", 0.5608, 0.8628, 0.8859], ["O", 0.9691, 0.3693, 0.9705], ["O", 0.6015, 0.6473, 0.9849], ["O", 0.5527, 0.522, 0.4765], ["O", 0.5935, 0.0647, 0.6809], ["Ge", 0.0612, 0.4664, 0.9387], ["O", 0.9853, 0.9879, 0.5683], ["O", 0.5618, 0.8919, 0.5618], ["Al", 0.9445, 0.8389, 0.5878], ["Ge", 0.6171, 0.0137, 0.5266], ["O", 0.7965, 0.8165, 0.604], ["O", 0.4, 0.4744, 0.5824], ["Ge", 0.8981, 0.0964, 0.5406], ["O", 0.8645, 0.8673, 0.9973], ["O", 0.4403, 0.7152, 0.516], ["O", 0.5641, 0.2546, 0.957], ["O", 0.3694, 0.09, 0.724], ["O", 0.3738, 0.3803, 0.9864], ["O", 0.8, 0.2298, 0.9123], ["Al", 0.4485, 0.7156, 0.6633], ["O", 0.9709, 0.0349, 0.9357], ["O", 0.2127, 0.0307, 0.5336], ["O", 0.7837, 0.74, 0.9035], ["Ge", 0.599, 0.2286, 0.6709], ["Al", 0.676, 0.2591, 0.5356], ["O", 0.9069, 0.5195, 0.7664], ["Al", 0.6451, 0.7766, 0.5992], ["O", 0.6662, 0.6943, 0.7399], ["O", 0.0445, 0.7839, 0.9537], ["O", 0.0337, 0.5613, 0.4764], ["Ge", 0.8879, 0.3389, 0.7686], ["O", 0.2968, 0.3687, 0.7481], ["Al", 0.8552, 0.3034, 0.614], ["O", 0.7188, 0.4644, 0.9486], ["O", 0.473, 0.2504, 0.8002], ["Ge", 0.6036, 0.3236, 0.774], ["O", 0.4704, 0.289, 0.6439], ["O", 0.0248, 0.9866, 0.4816], ["Ge", 0.4813, 0.0016, 0.8922], ["O", 0.854, 0.6247, 0.6824], ["Ge", 0.749, 0.7372, 0.6929], ["O", 0.3749, 0.5172, 0.8164], ["Ge", 0.082, 0.8957, 0.7682], ["O", 0.5993, 0.949, 0.7542], ["O", 0.1711, 0.5547, 0.5532], ["Ge", 0.2432, 0.435, 0.5777], ["O", 0.8636, 0.8666, 0.4406], ["O", 0.101, 0.1444, 0.869], ["O", 0.8459, 0.4599, 0.5982], ["O", 0.3546, 0.9815, 0.8566], ["O", 0.049, 0.8246, 0.6307], ["Al", 0.1095, 0.3365, 0.6647], ["O", 0.5591, 0.1199, 0.8695], ["Ge", 0.203, 0.8442, 0.6288], ["Al", 0.9346, 0.5102, 0.7075], ["O", 0.4614, 0.7524, 0.7921], ["O", 0.7181, 0.2365, 0.4828], ["O", 0.963, 0.6881, 0.8432], ["Ge", 0.2247, 0.0625, 0.695], ["O", 0.025, 0.7724, 0.5428], ["O", 0.2239, 0.1404, 0.7887], ["Ge", 0.7602, 0.0284, 0.7217], ["O", 0.1492, 0.2155, 0.9575], ["O", 0.6194, 0.7554, 0.6592], ["Ge", 0.1804, 0.2451, 0.9014], ["O", 0.2689, 0.7175, 0.6569], ["Al", 0.4893, 0.9833, 0.7134], ["O", 0.3773, 0.3768, 0.4478], ["Al", 0.4741, 0.2524, 0.8609], ["O", 0.004, 0.2049, 0.5219], ["Ge", 0.6179, 0.8002, 0.7771], ["O", 0.659, 0.6473, 0.5604], ["O", 0.9611, 0.5822, 0.9263], ["O", 0.7516, 0.2649, 0.785], ["O", 0.2208, 0.9638, 0.9492], ["Ge", 0.2661, 0.5002, 0.7758], ["O", 0.6143, 0.4711, 0.7921], ["O", 0.4716, 0.7398, 0.6078], ["Al", 0.6467, 0.4875, 0.8469], ["O", 0.8937, 0.3538, 0.7132], ["Al", 0.1083, 0.9092, 0.5217], ["O", 0.2621, 0.8349, 0.575], ["O", 0.1697, 0.208, 0.692], ["O", 0.7198, 0.0139, 0.9553], ["O", 0.0012, 0.2858, 0.6309], ["Al", 0.239, 0.5625, 0.6774], ["O", 0.15, 0.9352, 0.719], ["O", 0.3332, 0.255, 0.8856], ["O", 0.1854, 0.5319, 0.9666], ["O", 0.0052, 0.2784, 0.7963], ["O", 0.4217, 0.8306, 0.7093], ["O", 0.441, 0.0353, 0.944], ["Al", 0.0835, 0.1466, 0.8137], ["O", 0.4107, 0.5511, 0.672], ["O", 0.094, 0.4909, 0.6952], ["O", 0.6921, 0.7344, 0.4777], ["Ge", 0.4323, 0.6494, 0.8403], ["O", 0.7384, 0.2551, 0.6495], ["O", 0.2117, 0.2213, 0.4739], ["O", 0.3633, 0.884, 0.4467], ["Al", 0.5873, 0.6488, 0.5063], ["Al", 0.3357, 0.7699, 0.7535], ["O", 0.5694, 0.6209, 0.8629], ["O", 0.8771, 0.3873, 0.4493], ["O", 0.1087, 0.8803, 0.8737], ["Ge", 0.8714, 0.6188, 0.8834], ["Ge", 0.7152, 0.8513, 0.872], ["O", 0.5629, 0.2917, 0.7217], ["Ge", 0.8225, 0.0758, 0.917], ["O", 0.2783, 0.6249, 0.737], ["O", 0.8087, 0.2115, 0.5683], ["Ge", 0.7009, 0.5037, 0.5842], ["O", 0.8016, 0.4996, 0.8569], ["O", 0.5455, 0.0028, 0.4777], ["O", 0.7988, 0.9872, 0.8707], ["Ge", 0.4134, 0.8008, 0.5601], ["Al", 0.1008, 0.6497, 0.5156], ["O", 0.7217, 0.8032, 0.8178], ["Ge", 0.1641, 0.1789, 0.5243], ["O", 0.2309, 0.8419, 0.7927]]}, "definitions": "The barrier for holes is the channel's valence edge less the insulator's, and that for electrons is the insulator's conduction edge less the channel's. By our own rule, the glass's valence edge passes over one filled level for every 20 anions, which in oxides usually puts it 0.2 to 0.7 eV under the highest, and with nitrogen can put it further. Its conduction edge passes over up to as many empty levels that are spread over fewer than ten atoms.", "notes_on_the_results": {"why_null": "Most of this design's stacks have no gap, so charge can cross their interfaces and pin the line-up. The mean barriers are left null, as are those of each stack with no gap."}, "run_times": ["r²SCAN and HSE06 on the channel's crystal in our DFT code (8 atoms): 26 s on 16 vCPUs (Intel Xeon).", "melt, quench and vibrations of the glass with PET-MAD, 6 runs (112 atoms): 2,410 to 2,509 s each on 4 vCPUs (AMD EPYC).", "r²SCAN relaxation of the glass in our DFT code, 6 runs (112 atoms): 117 to 485 s each on 16 vCPUs (AMD EPYC, Intel Xeon).", "levels of the glass in our DFT code, once with HSE06 and twice with dielectric-dependent PBE0, 6 runs (112 atoms): 287 to 1,444 s each on 16 vCPUs (AMD EPYC, Intel Xeon).", "melt and quench of the insulator on the channel with PET-MAD, 10 runs (230 atoms): 515 to 1,377 s each on 16 vCPUs (AMD EPYC, Intel Xeon).", "r²SCAN relaxation of the stack in our DFT code, 10 runs (230 atoms): 91 to 261 s each on 16 vCPUs (AMD EPYC, Intel Xeon)."]}